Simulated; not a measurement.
{"property": "core-level binding energies and their shifts (XPS)", "surface": "bare Mo(110)", "species": "HNMe2 (dimethylamine), adsorbed whole. Its N is bonded to 1 Mo of the surface.", "structure_from": "r²SCAN+rVV10 in our DFT code relaxed it, after a search with a learned potential. It's the lowest structure found in which the adsorbate stays whole, and its reactions, which may lead lower, weren't searched for. In that functional it lies at -1.45 eV from the clean slab and the free adsorbate.", "series": ["Core levels after adsorption of ammonia and the methylamines on bare Mo(110), changing the number of methyl groups", "Core levels after adsorption of the secondary amines on bare Mo(110), changing the alkyl groups", "Core levels after adsorption of HNMe2 on the close-packed faces of bare metals, changing the metal", "Core levels after adsorption of HNMe2 on the metals, nitrides and oxides that meet in selective deposition, changing the surface"], "slab": "The slab was cut from the bulk crystal, with 4 atomic layers. The lowest 2 are held at the bulk's places. Here its cell has 64 Mo, 2 C, N and 7 H in all, on 1.12 nm², which makes 0.89 of the added species per nm².", "definition": "A binding energy is the energy that takes one electron out of that atom's core shell, with the other electrons relaxed and the nuclei held, as in the main line of an X-ray photoelectron spectrum (XPS). It counts from the Fermi level. For a shift from a gas, the clean face's work function is added. A shift is this line less the other, so that a positive one is a higher binding energy. Its initial-state part is the change in the depth of the shell's Kohn–Sham level without a hole, and its final-state part is the rest, which is negative where the hole is better screened. Satellites, multiplets and vibrations are left out.", "method": "Plane-wave PAW DFT in VASP 6.6.1, in r²SCAN, RPBE and PBEsol, all on that one structure, with a cutoff of 450 eV, real-space projectors, Gaussian smearing of 0.15 eV, a Γ-centred 3×3 mesh, and the Coulomb kernel cut off across the vacuum. The PAW files are Mo_sv, C, N_GW and H. Each energy is the difference of two self-consistent total energies, with and without the hole (ΔSCF). The hole is spherical and has no spin, and the rest of the core is frozen. The runs have no spin. The electron goes to the Fermi level. Our own classical correction, for a charge and its mirror image with the calculated dipole, takes out the repulsion of the hole's periodic images. Charges are Bader's, from critic2, and count the hole's own. They're only a rough guide to a shift, since a hole makes its atom's basin swell, and the border between two atoms of one element moves easily. So a species' gain of Bader electrons overstates what the hole draws from the slab, most of all where its atom is bonded to the surface. A bond here is a distance within about 0.4 Å of the sum of two covalent radii.", "scale": "The calculation gives only differences, so each functional is made to match one measured line of each element, which no shift depends on: N 1s at 405.52 eV in NH3 gas (as given by Jana and Herbert, 2023); C 1s at 290.84 eV in CH4 gas (as given by Wang and Chong, 2025); Mo 3d5/2 at 227.9 eV from the Fermi level in molybdenum (as given by the X-Ray Data Booklet).", "known_errors": "Our lab check was on faces of metals, clean and with atoms or small molecules. r²SCAN missed 19 measured shifts of the substrate's own top atoms by 0.07 eV on average, or 20% of their mean size (RPBE by 0.06 eV and PBEsol by 0.06 eV), and by 0.1 at most, and had the right sign in 15 of the 15 of 0.2 eV or more. It missed 34 binding energies by 0.20 eV on average, or 0.05% (RPBE by 0.26 eV and PBEsol by 0.27 eV), and by 0.7 at most. In a change of those from one species or surface to another it missed by 0.29 eV, or 23% of the changes' mean size. That met our own marks. It had no case like this one, with such a species on this sort of substrate, so these values' errors may be larger. On the molecules by which we chose the PAW files, r²SCAN's shifts differed on average from those of all-electron PySCF, whose whole core relaxes, by 0.04 eV for N (1%; 8 molecules; 0.02 eV in the final-state part alone), 0.05 eV for C (1%; 10 molecules; 0.03 eV in the final-state part alone) and 0.17 eV for Mo (3%; 4 molecules; 0.04 eV in the final-state part alone). In tests on Al, Cu or Ru, a line moved by 0.02 eV on average and 0.07 at most with the holes twice as far apart, at the same coverage (6 holes, in PBEsol); by 0.01 eV on average and 0.02 at most with a finer k-mesh (6 holes, in PBEsol); by 0.04 eV on average and 0.14 at most with a cutoff of 600 eV and exact projectors (6 holes, in r²SCAN). At the top of a tall species the holes' distance moved one by 0.11 eV. No thicker slab of a metal was tested. No shift of a surface species from a free molecule was checked against measurements, and such a one also has the error of the face's vacuum level. The lines are for this coverage, and include the field of the species in the other cells. In three PBEsol tests outside metals, a quarter of the coverage moved a line by 0.14 to 0.37 eV, or 14 to 27% of the species' change to the vacuum level. A line also depends on its structure: bonds 0.02 Å shorter moved one molecule's Hf 4f by 0.22 eV.", "substrate": {"about": "Its own lines are of a hole in a supercell of 64 atoms of the bulk crystal, at the slab's calculated lattice. The scales' crystals have lattices of their own, so even a pure metal's line can differ a little from the one that sets its scale.", "binding_energy_eV": {"Mo 3d5/2": {"r²SCAN": 227.9, "RPBE": 227.9, "PBEsol": 227.9}}, "clean_face's_work_function_eV": {"r²SCAN": 4.63, "RPBE": 4.45, "PBEsol": 4.74}, "work_function_with_the_species_in_r²SCAN_eV": 3.75}, "lines": [{"line": "N 1s", "atom": "N1", "which_is": "N in HNMe2, bonded to H and 2 C, and to Mo of the surface", "atoms_like_it_with_itself": 1, "bond_lengths_ang": {"H": [1.02], "C": [1.47, 1.48], "surface Mo": [2.32]}, "height_over_the_clean_face's_outermost_heavy_atom_ang": 2.5, "binding_energy_eV": {"r²SCAN": 400.08, "RPBE": 400.08, "PBEsol": 400.1}, "shifts": [{"from": "free HNMe2's N bonded to H and 2 C", "eV": {"r²SCAN": -0.15, "RPBE": -0.31, "PBEsol": -0.13}, "initial-state_part_in_r²SCAN_eV": 2.82, "final-state_part_in_r²SCAN_eV": -2.97}], "in_r²SCAN": {"bader_charge_without_and_with_the_hole_e": [-1.22, -1.25], "species'_gain_of_bader_electrons_with_the_hole": 0.43, "correction_for_the_hole's_images_already_included_eV": -0.03}}, {"line": "C 1s", "atom": "C2", "which_is": "C in HNMe2, bonded to 3 H and N", "atoms_like_it_with_itself": 2, "bond_lengths_ang": {"H": [1.09, 1.09, 1.1], "N": [1.48]}, "height_over_the_clean_face's_outermost_heavy_atom_ang": 3.2, "binding_energy_eV": {"r²SCAN": 285.89, "RPBE": 285.84, "PBEsol": 285.74}, "shifts": [{"from": "free HNMe2's C bonded to 3 H and N", "eV": {"r²SCAN": -0.88, "RPBE": -1.06, "PBEsol": -0.93}, "initial-state_part_in_r²SCAN_eV": 1.66, "final-state_part_in_r²SCAN_eV": -2.54}], "in_r²SCAN": {"bader_charge_without_and_with_the_hole_e": [0.29, -0.82], "species'_gain_of_bader_electrons_with_the_hole": 0.4, "correction_for_the_hole's_images_already_included_eV": -0.05}}, {"line": "Mo 3d5/2", "atom": "Mo3", "which_is": "surface Mo bonded to 10 Mo, and to N of the species", "atoms_like_it_with_itself": 1, "bond_lengths_ang": {"Mo": "2.72 to 3.17", "species N": [2.32]}, "height_over_the_clean_face's_outermost_heavy_atom_ang": 0.1, "binding_energy_eV": {"r²SCAN": 227.84, "RPBE": 227.81, "PBEsol": 227.81}, "shifts": [{"from": "the substrate's own line", "eV": {"r²SCAN": -0.05, "RPBE": -0.09, "PBEsol": -0.08}, "initial-state_part_in_r²SCAN_eV": 0.09, "final-state_part_in_r²SCAN_eV": -0.14}], "in_r²SCAN": {"bader_charge_without_and_with_the_hole_e": [0.2, -0.24], "correction_for_the_hole's_images_already_included_eV": 0.0}}], "agreement_of_the_functionals": {"shifts_whose_sign_they_agree_on": 2, "shifts_whose_sign_they_disagree_on": 0, "other_shifts_within_0.1_eV_of_zero_in_one_or_more": 1, "their_mean_span": "0.14 eV, or 37% of the shifts' mean size"}, "clean_face's_top_atoms'_binding_energies_in_r²SCAN_eV": ["Mo bonded to 10 Mo, 0.0 Å deep: 227.71", "Mo bonded to 14 Mo, 2.1 Å deep: 228.03"], "structure": {"about": "In Å, with z along the outward normal. The atoms with lines are numbered, and the rest of the species and the slab's nearest atoms follow.", "cell_ang": [[10.891, 0.0, 0.0], [-3.63, 10.268, 0.0], [0.0, 0.0, 21.0]], "atoms": ["N1 0.00 0.00 0.00", "C2 0.92 -0.91 0.70", "Mo3 0.12 -0.02 -2.32", "C 0.00 1.32 0.65", "H -0.76 1.96 0.20", "H -0.20 1.23 1.73", "H 0.98 1.79 0.51", "H -0.94 -0.39 0.09", "H 0.81 -1.92 0.30", "H 0.71 -0.93 1.78", "H 1.95 -0.58 0.54", "Mo 1.01 -2.59 -2.47", "Mo 2.83 -0.01 -2.47", "Mo -0.80 2.56 -2.47", "Mo -2.63 -0.03 -2.49", "Mo -0.80 -1.30 -4.60", "Mo 1.02 1.27 -4.60", "Mo 1.90 -1.29 -4.59", "Mo 1.94 2.56 -2.47", "Mo -1.69 1.26 -4.58", "Mo -1.72 -2.59 -2.47"]}, "run_times": ["the ground state of a slab in VASP, in PBEsol and then RPBE and then r²SCAN (74 atoms): 2,744 s on 16 vCPUs (Intel Xeon).", "a core hole of a slab in VASP, in PBEsol and then RPBE and then r²SCAN, 3 runs (74 atoms): 2,195 to 2,827 s each on 16 vCPUs (AMD EPYC, Intel Xeon)."]}